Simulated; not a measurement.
{"formula": "FeIr3", "space_group": "P4/mmm", "property": "plasma frequency and Fermi velocity", "method": {"name": "r²SCAN", "program": "The DFT code and BoltzTraP2 26.3.1", "known_error": "In our tests on 28 metals, its plasma frequencies missed the measured ones by 13% in the median and were mostly too high, most of all in the magnets Fe and FeSn, at 1.7 and 2.6 times the measured."}, "notes": ["BoltzTraP2 interpolated the bands from 8112 irreducible k-points. The sums over the Fermi surface are at 300 K, without spin–orbit coupling. The plasma frequency is Drude's, unscreened. All electrons are taken to have one mean free path λ, which isn't calculated. Correlations that make electrons heavier are left out.", "These are the figures of the magnetic order that is given, and can change much with that order.", "The remaining notes are on the crystal's structure and ground state.", "r²SCAN puts the magnetic metals Cr, Fe and Co too low in energy beside many of their compounds, so one that has been made can seem unstable, most of all where that element is among its competing phases.", "r²SCAN can give a metal moments that are too large, or that the real one lacks, and can choose the wrong order."], "caution": "The crystal's structure or ground state is in some doubt; see the notes after the results.", "values": {"plasma_frequency_eV": 5.46, "rms_fermi_velocity_1e5_m_per_s": 4.54, "resistivity_times_mean_free_path_1e-16_ohm_m2": 8.24, "lowest_plasma_frequency_eV": 4.53, "highest_plasma_frequency_eV": 5.86, "resistivity_times_mean_free_path_along_best_axis_1e-16_ohm_m2": 7.33, "resistivity_times_mean_free_path_along_worst_axis_1e-16_ohm_m2": 11.0}, "structure": {"cell": {"a": 2.722, "c": 7.407}, "sites": [["Fe", "1a", 0, 0, 0], ["Ir", "1b", 0, 0, 0.5], ["Ir", "2h", 0.5, 0.5, 0.2412]], "relaxed_in": "r²SCAN", "starting_structure": "a calculated one from the Alexandria database"}, "ground_state": {"method": "r²SCAN", "program": "dft", "energy_above_hull_meV_per_atom": 51, "magnetic_order": "antiferromagnetic"}, "notes_on_the_results": {"notes": ["The plasma frequency is 5.86 eV in the ab plane and 4.53 along c, with a root mean square of 5.46. On their own k-mesh, these sums have 0.76 states per eV and atom at the Fermi level.", "The resistivity times λ is 7.33 × 10⁻¹⁶ Ω m² in the ab plane and 11.0 along c, with a harmonic mean of 8.24.", "The remaining notes are on the crystal's structure and ground state.", "Another structure of this formula, one from the Materials Project in space group I4/mmm, lies 35 meV per atom below the crystal.", "Another structure of this formula, one from the Materials Project in space group Pm-3m, lies 20 meV per atom below the crystal."]}, "run_times": {"this_property": ["r²SCAN single point with band energies, 28 runs (8 atoms, 810 k-points, spin-polarised): from 6 s (bands at 75 k-points) to 70 s (bands at 320 k-points) on 16 vCPUs, summing to 13 min.", "BoltzTraP2, band interpolation and Boltzmann transport, 5 runs (8 atoms, 20 bands): from 9 s (175 irreducible k-points) to 80 s (2,916 irreducible k-points) on 4 vCPUs (Intel Xeon), summing to 2.3 min.", "BoltzTraP2, band interpolation and Boltzmann transport (8 atoms, 20 bands, 8,112 irreducible k-points): 5.3 min on 32 vCPUs (Intel Xeon).", "Together these used 6.4 vCPU-hours."]}}